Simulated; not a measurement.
{"formula": "MgZnTe2", "space_group": "P-4m2", "property": "electric field gradients and quadrupole couplings", "method": {"name": "r²SCAN+rVV10", "program": "dft", "known_error": "In our tests on 74 crystals, 83 quadrupole couplings of various elements lay typically 10% from the measured ones, and within 25% four times in five, though small ones can be far off."}, "notes": ["The gradients are for atoms at rest. Vzz is the tensor's principal value of largest size. A coupling is the size of eQVzz/h, for the isotope's tabulated quadrupole moment Q (Stone, IAEA, INDC(NDS)-0833, 2021).", "Spin–orbit coupling is left out, which can move the gradients at and beside Te. In our tests it moved some heavy elements' by next to nothing, and Bi's in Bi₂Se₃ by over half.", "The remaining notes are on the crystal's structure and ground state.", "The gap in r²SCAN+rVV10 is typically 20 to 30% too narrow, by our tests.", "With spin–orbit coupling a gap in r²SCAN+rVV10 is usually too narrow, so it needn't be nearer the real one than the gap without."], "caution": "Some of these results are doubtful; see the notes after them.", "structure": {"cell": {"a": 4.409, "c": 6.319}, "sites": [["Mg", "1a", 0, 0, 0], ["Zn", "1c", 0.5, 0.5, 0.5], ["Te", "2g", 0, 0.5, 0.2651]], "relaxed_in": "r²SCAN+rVV10", "starting_structure": "a calculated one, made by putting other elements into a structure from the Materials Project or the Crystallography Open Database and relaxing it with the learned potential PET-OMat"}, "values": {"sites": {"Mg": {"Vzz_1e21_V_per_m2": -0.35, "asymmetry": 0.0, "isotope": "25Mg", "quadrupole_coupling_size_MHz": 1.7, "highest_NQR_line_MHz": 0.511}, "Zn": {"Vzz_1e21_V_per_m2": 0.63, "asymmetry": 0.0, "Vzz_axis": "along c", "isotope": "67Zn", "quadrupole_coupling_size_MHz": 1.87, "highest_NQR_line_MHz": 0.562}, "Te": {"Vzz_1e21_V_per_m2": -13.7, "asymmetry": 0.88}}}, "ground_state": {"method": "r²SCAN+rVV10", "program": "dft", "energy_above_hull_meV_per_atom": 21, "magnetic_order": "none"}, "notes_on_the_results": {"notes": ["Where the asymmetry is near 1, Vzz's sign and axis say little.", "The remaining notes are on the crystal's structure and ground state.", "Another structure of this formula, one from Alexandria in space group I-42d, lies 6 meV per atom below the crystal."]}, "run_times": {"this_property": ["r²SCAN+rVV10 single point with electric field gradients (4 atoms, 294 k-points): 9 s on 4 vCPUs (AMD EPYC)."]}}